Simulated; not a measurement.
{"formula": "Lu2PtSi", "space_group": "Amm2", "property": "optical response and colour of a metal", "method": {"name": "r²SCAN", "program": "dft", "known_error": "In our tests on 21 metals, its reflectance near 633 nm missed the measured one by 4 percentage points in the median, but by 19 to 28 in copper, TiN and AuAl₂, and in an earlier test by 38 in VN."}, "notes": ["The spectrum is that of independent particles, without local fields or spin–orbit coupling. The free electrons' damping isn't calculated, but taken as 0.1 eV. The transitions between bands are smeared by 0.1 eV, and their lifetimes, which would smooth peaks and dips, are left out.", "A reflectance is a flat surface's at normal incidence, and the colour is that of its mirror reflection in daylight. They and ε are means over polarisations. The film is free-standing and has that mean ε, and the sunlight is AM1.5G. The sphere is far smaller than the wavelength, and a value for a range is a mean over photon energy.", "The lowest plasmon is taken as the first energy at which ε₁ rises through zero with an ε₂ under 2, or under 5 if that zero is sharp. The strongest peak of energy loss can lie far higher. Over 8 eV ε₁ often grazes zero, so the plasmon can be many eV wide, and another zero could have counted. Its energy hasn't been tested against measurement."], "values": {"unscreened_plasma_energy_of_free_electrons_eV": 3.29, "least_unscreened_plasma_energy_over_polarisations_eV": 2.14, "polarisation_of_plasmon_and_onset": "along b", "lowest_plasmon_eV": 15.51, "interband_onset_eV": null, "reflectance_percent": {"450 nm": 53, "550 nm": 54, "633 nm": 52, "650 nm": 52}, "permittivity_at_633_nm": {"ε1": 2.0, "ε2": 20}, "interband_ε2": {"0.5 eV": 37, "0.75 eV": 33, "1 eV": 34, "1.25 eV": 28, "1.5 eV": 23, "2 eV": 20, "3 eV": 9.1, "5 eV": 8.2}, "colour_CIELAB": {"L*": 78, "a*": 0, "b*": 1, "C*": 1}, "sunlight_absorbed_by_an_opaque_piece_percent": 45, "daylight_through_a_10_nm_film_percent": 25, "width_of_hyperbolic_range_eV": 0.0, "absorption_of_a_small_sphere_in_water_um2_per_um3": {"400 to 700 nm": 19, "700 to 1350 nm": 5.4}, "mean_interband_ε2_from_800_to_2500_nm": 31}, "structure": {"cell": {"a": 4.124, "b": 3.849, "c": 10.437}, "sites": [["Lu", "2a", 0, 0, 0], ["Lu", "2b", 0.5, 0, 0.2843], ["Pt", "2a", 0, 0, 0.7202], ["Si", "2b", 0.5, 0, 0.5653]], "relaxed_in": "r²SCAN", "starting_structure": "a guess, made by putting other elements into another crystal's structure, and relaxing or resizing it with learned potentials"}, "ground_state": {"method": "r²SCAN", "program": "dft", "energy_above_hull_meV_per_atom": 2, "magnetic_order": "none"}, "notes_on_the_results": {"notes": ["The free electrons' plasma energy is 3.29 eV (2.9 along a, 4.4 along b and 2.1 along c). The plasmon is given for light polarised along b, where the crystal conducts best. That polarisation's ε₁ first rises through zero at 1.16 eV, but with an ε₂ of 21 that is too damped to count as a plasmon. The lowest zero that is sharp, or has little loss, is the plasmon at 15.51 eV.", "Up to 8 eV, the mean ε₂ of the transitions between bands has a local peak of 37 at 0.6 eV. For light polarised along b, the ε₂ of the transitions between bands is already over 1 at 0.3 eV, the lowest energy that is looked at, so no onset is given. A clear window, in which it stays under 1 just above the plasmon, is looked for only where the plasmon lies under 5 eV.", "At 633 nm, by axis, ε is 2.2 + 23i along a, −0.55 + 14i along b and 4.4 + 22i along c. Depending on the polarisation, it reflects 54% along a, 49% along b and 52% along c, a contrast of 6 points by the unrounded values.", "The absorption of a small sphere of it in water has no strong, clear peak between 0.5 and 5 eV, but rises to 48 μm² per μm³ by 5 eV. The sphere's plasmon needs ε₁ near −3.5 and a small ε₂.", "From 1.34 eV to 2.55 eV, ε₁ is negative for one polarisation and positive for another, and that is the widest of several such stretches. But to count as hyperbolic it has to be larger in size than ε₂ in both, and no such range is 0.05 eV wide. Within that stretch it comes nearest at 1.59 eV, where ε is 3.4 + 27i along a, −7.4 + 19i along b and 7.3 + 18i along c."]}, "run_times": {"this_property": ["r²SCAN single point with independent-particle optics (4 atoms, 756 k-points, 378-point k-mesh for the optics, 77 bands, k·p interpolation between the k-points): 1.7 min on 4 vCPUs (Intel Xeon)."]}}